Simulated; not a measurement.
{"material": "amorphous Si₅₄Al₄₆ oxide", "family": "silicate glasses and oxynitrides", "design": {"base": "Si", "second": "Al", "second_percent": 46, "third": null, "third_percent": 0, "fourth": null, "fourth_percent": 0, "nitrogen": 0}, "nominal_atomic_percent": {"Al": 16.61, "O": 63.9, "Si": 19.49}, "method": "One cell of this glass, which learned potentials quenched from the melt and DFT then relaxed. One cell's values scatter about the glass's. Springs kept the hot anions from pairing. So fast a quench leaves more disorder than a real glass has, and the composition may really crystallise or unmix. VASP then calculated the cells in r²SCAN+rVV10 at one k-point, without spin. A cell counts as relaxed if no force is over 0.15 eV/Å. A learned potential proposes how the ions follow a strain or a field, and directions in which it slides are pinned. That can leave one cell's modulus a fifth too high. The moduli are Voigt's averages, an upper bound. Neighbours are counted within 1.32 times the cation's usual distance to its three nearest anions, and their means are over the cations. The mean bond length averages each kind of bond's median. The formation energy is from the elements' crystals and molecules, whose runs had their own cutoff and k-meshes, with no correction. The electrons' responses are plain r²SCAN's. The spectrum is of independent electrons on a finer mesh, with the empty bands raised by HSE06's shift. Tauc's line is fitted where α is 30,000 to 200,000 per cm, and no gap is given where it ends well below the cells' lowest transitions. The index is at 633 nm, from ε∞ in a finite field, with that spectrum's dispersion.", "check_against_measurements": {"summary": "Against measurements on dense films and bulk glasses of oxides and oxynitrides, this method's mean error, and its root-mean-square error in a change, were: density 1% low and 5% (45 cases); Young's modulus 18% low and 21% (29 cases); index 1% high and 3% (34 cases); dielectric constant κ 3% low and 37% (76 cases); Tauc gap 13% low and 23% (31 cases, and 1 with no value). Over amorphous materials of all sorts, they were 1% high and 2% for 50 bond lengths, and 1% high and 13% for 53 coordination numbers. No formation energy or thermal conductivity was compared.", "properties": {"density": {"bar": "met", "least_change_taken_as_resolved": "12%"}, "Young's modulus": {"bar": "missed, with an error in a change of 21% (23% among films), against a bar of 11% and 64% for predicting no change", "least_change_taken_as_resolved": "26%"}, "refractive index": {"bar": "missed, with an error in a change of 4.1% among films, against a bar of 3.5% and 19% for predicting no change", "least_change_taken_as_resolved": "7%"}, "dielectric constant κ": {"bar": "missed, with an error in a change of 37% (45% among films), against a bar of 15% and 90% for predicting no change", "least_change_taken_as_resolved": "45%"}, "Tauc gap": {"bar": "missed, with an error in a change of 23%, against a bar of 9% and 39% for predicting no change", "least_change_taken_as_resolved": "26%"}, "mean bond length": {"bar": "missed, with an error in a change of 2.7% among films, against a bar of 2% and 22% for predicting no change", "least_change_taken_as_resolved": "4%"}, "mean coordination number": {"bar": "missed, with an error in a change of 13% (15% among films), against a bar of 10% and 69% for predicting no change", "least_change_taken_as_resolved": "17%"}}}, "atoms_in_the_cell": {"Al": 16, "O": 62, "Si": 19}, "density_g_per_cm3": 2.549, "youngs_modulus_gpa": 75.742, "mean_coordination": 4.114, "mean_bond_length_angstrom": 1.699, "formation_energy_ev_per_atom": -3.029, "static_dielectric_constant": 5.684, "refractive_index": 1.545, "tauc_gap_ev": 6.212, "bulk_modulus_gpa": 38.745, "shear_modulus_gpa": 32.253, "electronic_dielectric_constant": 2.359, "hse06_gap_between_levels_at_gamma_ev": 5.892, "failures": [], "structure_from_the_learned_potential": {"cubic_cell_side_angstrom": 10.855, "positions_angstrom": {"Al": [[2.23, 4.246, 9.458], [1.354, 0.731, 2.966], [1.857, 6.02, 1.454], [0.442, 0.759, 0.319], [8.833, 2.344, 10.224], [1.485, 8.564, 5.623], [0.856, 6.28, 4.455], [6.877, 6.605, 2.166], [7.074, 2.717, 1.491], [1.93, 10.24, 8.628], [0.621, 7.207, 7.922], [9.872, 5.306, 2.539], [5.05, 10.253, 9.321], [7.421, 4.604, 9.493], [8.859, 1.294, 5.333], [5.958, 10.581, 6.229]], "O": [[1.396, 2.041, 1.621], [9.907, 5.364, 4.347], [9.08, 3.889, 9.144], [4.625, 0.773, 6.06], [7.364, 3.879, 2.823], [7.803, 6.183, 10.033], [9.717, 4.592, 6.792], [9.525, 8.179, 10.519], [6.521, 7.346, 3.631], [7.404, 5.074, 5.203], [7.11, 7.953, 0.914], [10.284, 6.243, 8.681], [6.287, 1.194, 1.96], [5.634, 5.658, 1.511], [0.427, 9.879, 5.653], [10.184, 10.694, 10.234], [3.819, 0.942, 0.966], [8.506, 3.043, 5.005], [8.664, 6.315, 1.67], [4.814, 7.101, 8.161], [0.882, 4.083, 8.389], [2.38, 7.68, 1.451], [7.665, 0.455, 6.42], [8.617, 1.733, 1.173], [6.061, 10.012, 10.68], [4.253, 0.918, 9.253], [7.314, 3.346, 10.727], [10.259, 3.81, 1.84], [8.753, 0.704, 3.722], [5.996, 2.556, 4.841], [2.249, 5.316, 4.779], [10.657, 0.249, 1.981], [3.469, 3.105, 5.474], [8.114, 1.254, 9.022], [8.241, 10.066, 1.561], [6.248, 10.27, 7.999], [2.205, 6.944, 8.578], [1.908, 0.255, 10.23], [3.961, 8.235, 3.565], [1.254, 4.732, 0.223], [3.764, 4.787, 8.946], [5.011, 3.201, 1.723], [1.531, 7.951, 3.984], [5.875, 9.317, 5.136], [2.899, 8.539, 6.634], [0.57, 7.107, 6.142], [10.677, 2.371, 10.596], [6.286, 4.802, 8.23], [2.223, 10.111, 2.638], [0.551, 6.098, 2.62], [4.03, 1.433, 3.515], [3.087, 4.965, 1.973], [5.764, 9.562, 2.456], [4.409, 5.334, 6.4], [4.798, 4.733, 3.906], [3.531, 9.288, 8.921], [8.771, 9.606, 8.338], [10.227, 1.326, 6.345], [1.698, 0.493, 7.343], [1.33, 1.21, 4.613], [0.491, 8.956, 8.653], [2.588, 2.759, 10.252]], "Si": [[4.6, 4.709, 2.261], [10.266, 4.674, 8.317], [9.929, 9.358, 9.454], [3.213, 1.33, 10.374], [6.984, 3.711, 4.377], [4.46, 1.941, 5.015], [3.652, 4.689, 5.147], [3.403, 7.865, 8.019], [0.591, 3.312, 0.887], [7.825, 0.045, 8.056], [4.746, 1.596, 2.079], [8.409, 7.179, 0.203], [0.76, 0.567, 6.008], [9.025, 0.484, 2.171], [8.961, 4.607, 5.441], [4.841, 5.439, 7.967], [2.549, 8.551, 2.8], [6.739, 9.604, 1.196], [5.525, 8.604, 3.762]]}}, "structure_relaxed_by_dft": {"cubic_cell_side_angstrom": 10.844, "positions_angstrom": {"Al": [[2.228, 4.245, 9.451], [1.356, 0.737, 2.964], [1.848, 6.021, 1.44], [0.452, 0.756, 0.325], [8.831, 2.346, 10.219], [1.479, 8.56, 5.614], [0.841, 6.277, 4.445], [6.867, 6.588, 2.155], [7.063, 2.714, 1.489], [1.924, 10.227, 8.625], [0.626, 7.201, 7.918], [9.858, 5.3, 2.535], [5.05, 10.256, 9.312], [7.408, 4.59, 9.476], [8.856, 1.294, 5.332], [5.961, 10.567, 6.225]], "O": [[1.395, 2.042, 1.63], [9.896, 5.362, 4.342], [9.074, 3.883, 9.143], [4.619, 0.759, 6.062], [7.359, 3.873, 2.821], [7.788, 6.168, 10.012], [9.694, 4.608, 6.797], [9.519, 8.165, 10.503], [6.513, 7.32, 3.626], [7.384, 5.067, 5.206], [7.104, 7.941, 0.912], [10.287, 6.236, 8.689], [6.286, 1.187, 1.966], [5.622, 5.649, 1.495], [0.427, 9.881, 5.646], [10.186, 10.675, 10.235], [3.809, 0.94, 0.97], [8.507, 3.042, 5.005], [8.651, 6.297, 1.66], [4.822, 7.098, 8.15], [0.886, 4.07, 8.376], [2.377, 7.68, 1.437], [7.662, 0.456, 6.411], [8.61, 1.731, 1.171], [6.063, 10.01, 10.668], [4.275, 0.944, 9.248], [7.306, 3.343, 10.717], [10.249, 3.803, 1.839], [8.74, 0.705, 3.724], [5.989, 2.549, 4.844], [2.226, 5.301, 4.77], [10.651, 0.251, 1.987], [3.465, 3.101, 5.481], [8.109, 1.254, 9.021], [8.236, 10.051, 1.562], [6.244, 10.261, 7.992], [2.209, 6.951, 8.58], [1.914, 0.266, 10.213], [3.954, 8.212, 3.566], [1.237, 4.74, 0.207], [3.756, 4.791, 8.933], [5.009, 3.191, 1.725], [1.525, 7.944, 3.977], [5.872, 9.298, 5.137], [2.897, 8.527, 6.621], [0.57, 7.101, 6.139], [10.671, 2.365, 10.584], [6.277, 4.772, 8.206], [2.229, 10.109, 2.641], [0.548, 6.095, 2.61], [4.025, 1.429, 3.519], [3.07, 4.951, 1.942], [5.758, 9.544, 2.459], [4.395, 5.345, 6.384], [4.771, 4.728, 3.892], [3.534, 9.294, 8.907], [8.765, 9.596, 8.326], [10.22, 1.334, 6.353], [1.708, 0.498, 7.342], [1.331, 1.226, 4.612], [0.494, 8.952, 8.635], [2.591, 2.771, 10.263]], "Si": [[4.584, 4.701, 2.247], [10.259, 4.669, 8.316], [9.923, 9.347, 9.443], [3.219, 1.338, 10.363], [6.983, 3.699, 4.378], [4.452, 1.934, 5.022], [3.636, 4.684, 5.137], [3.411, 7.864, 8.011], [0.596, 3.311, 0.885], [7.82, 0.048, 8.049], [4.743, 1.587, 2.084], [8.398, 7.164, 0.192], [0.767, 0.58, 6.009], [9.019, 0.483, 2.172], [8.948, 4.611, 5.442], [4.839, 5.434, 7.949], [2.547, 8.545, 2.795], [6.734, 9.589, 1.196], [5.52, 8.58, 3.765]]}}, "run_times": ["melt and quench on the learned potential PET-MAD-S 1.6, 3 runs (97 atoms): 6,291 to 6,544 s each on 4 vCPUs (AMD EPYC).", "r²SCAN+rVV10 relaxation in VASP, 6 runs (97 atoms): 187 to 283 s each on 16 vCPUs (AMD EPYC, Intel Xeon).", "r²SCAN response to a field in VASP, 4 runs (97 atoms): 554 to 899 s each on 16 vCPUs (AMD EPYC, Intel Xeon).", "r²SCAN+rVV10 force constants in VASP, 4 runs (97 atoms): 357 to 645 s each on 16 vCPUs (AMD EPYC, Intel Xeon).", "r²SCAN+rVV10 elastic constants in VASP, 6 runs (97 atoms): 476 to 868 s each on 16 vCPUs (AMD EPYC, Intel Xeon).", "HSE06 levels in VASP, 4 runs (97 atoms): 97 to 128 s each on 16 vCPUs (AMD EPYC).", "r²SCAN optical spectrum in VASP, 4 runs (97 atoms): 297 to 627 s each on 16 vCPUs (AMD EPYC, Intel Xeon).", "melt and quench on the learned potential PET-MAD-S 1.6 (with VASP's single points, to correct its pressure), 3 runs (97 atoms): 6,417 to 6,493 s each on 4 vCPUs (AMD EPYC).", "r²SCAN response to a field in VASP (again, by damped steps, as the Born charges had missed their sum rule), 2 runs (97 atoms): 1,303 to 1,658 s each on 16 vCPUs (AMD EPYC)."]}